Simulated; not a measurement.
{"material": "TiPt₃ on 6H-SiC(0001)", "family": "contacts to silicon carbide", "design": {"semiconductor": "6H-SiC", "face": "(0001)", "contact": "TiPt3"}, "name": "TiPt₃ on 6H-SiC(0001)", "semiconductor": "6H-SiC", "semiconductor_face": "(0001)", "contact": "TiPt3", "contact_structure": "relaxed from COD 1539263", "contact_space_group": "Pm-3m", "spin": "none, so any magnetic order is left out", "terminating_element": null, "segregated_element": null, "method": "Periodic cells of alternating semiconductor and contact, each with two interfaces and its own orientation of the contact, which takes the strain. The learned potential PET-MAD chose each cell's endings and arrangement. Our DFT code then relaxed all but the semiconductor's middle in r²SCAN (PAW, 480 eV). A barrier joins r²SCAN's Fermi level to the bulk's HSE06 band edges through the electrostatic potential in that middle, with spin–orbit coupling in the valence edge. It is the named face's, and the interface energy is the mean of that face's and the opposite one's. The interface energy is against the bulk semiconductor and the strained contact, whose strain energy is the learned potential's, at the chemical potentials given, which are in the middle of any range that is left free, and against the pure element for any added atoms. That with no reservoir has each cell at the potentials that favour it least, of those that the two crystals allow. A relaxation has settled once its forces are under 0.12 eV/Å and the next step promises under 0.03 eV, or once they are under 0.35 eV/Å and two steps have gained under 0.03 eV.", "check_against_measurements": {"summary": "This method failed its comparison with measurements on such contacts. Against 8 published barriers of cleanly laid or reacted contacts on bare 6H-SiC, it was 0.39 eV off (root mean square), and 0.18 eV too high on average. Seven more, on oxygen-covered 3C-SiC, were 0.71 eV too low. Over all 15, the difference between two contacts was 0.51 eV off, which is worse than the 0.41 eV of predicting none, and had the right sign in only 12 of 23 pairs that differ by 0.2 eV or more. Most compounds, and interface energies, are unchecked. The calculated gaps are 0.11 to 0.14 eV under the measured ones in Hara's thesis (Kyoto University). So these values are this method's, and aren't known to be a real contact's.", "properties": {}}, "notes": ["on this polar face the barrier is rough, as the potential's slope in the semiconductor's middle is followed in a straight line to the face", "every interface is clean and at 0 K; the search lets the outer 3 to 4 Å of each crystal mix, which for a reactive metal can take up most or all of the contact, as that may be only 11 Å thick", "the search is short and can miss the lowest arrangement, and the barriers have no image lowering or band bending", "the k-mesh is shifted to leave out the zone's centre, so states at a band's very edge aren't sampled; a negative barrier means that the Fermi level lies in the band, and its size is rough", "VASP supplied the band edges' small steps from the k-mesh to the true extrema, and the spin–orbit shift", "the search could add or remove outer atoms, so the element that meets the contact needn't be the one that usually ends this face"], "electron_barrier_eV": 1.73, "hole_barrier_eV": 1.18, "hse06_band_gap_eV": 2.91, "interface_energy_J_per_m2": 0.94, "interface_energy_with_no_reservoir_J_per_m2": 2.04, "values_are": "means over the cells", "cells_without_a_result": 0, "barrier_standard_error_eV": 0.16, "barrier_standard_error_is": "from the 0.27 eV by which such a contact's cells usually scatter", "chemical_potentials_against_the_elements_eV": {"Si": -0.36, "C": -0.36, "Ti": -1.84, "Pt": -0.61}, "cells": [{"contact_face": "(111)", "contact_strains_percent": [-3.9, -3.9], "area_angstrom2": 24.6, "formula": "C24Pt18Si28Ti4", "electron_barrier_eV": 1.58, "hole_barrier_eV": 1.33, "interface_energy_J_per_m2": 0.52, "rough_electron_barrier_at_the_opposite_face_eV": 0.72, "k_mesh": [6, 6, 1], "largest_force_eV_per_angstrom": 0.043, "relaxation_settled": true, "thickest_mixed_layer_angstrom": 0.4, "contact_atoms": 22, "contact_atoms_over_3.6_angstrom_from_the_semiconductors": 13, "structure_from_the_learned_potential": {"lattice_angstrom": [[0.0, 5.329, 0.0], [-4.615, -2.664, 0.0], [0.029, 0.006, 35.894]], "species": ["Ti", "Pt", "Pt", "Pt", "Pt", "Pt", "Pt", "Si", "Si", "Si", "C", "C", "C", "Si", "Si", "Si", "C", "C", "C", "Si", "Si", "Si", "C", "C", "C", "Si", "Si", "Si", "C", "C", "C", "Si", "Si", "Si", "C", "C", "C", "Si", "Si", "Si", "C", "C", "C", "Si", "Si", "Si", "C", "C", "C", "Si", "Si", "Si", "C", "C", "C", "Si", "Si", "Si", "Pt", "Pt", "Pt", "Si", "Pt", "Pt", "Pt", "Ti", "Pt", "Pt", "Pt", "Ti", "Pt", "Pt", "Pt", "Ti"], "cartesian_positions_angstrom": [[-1.557, 2.662, -13.663], [-1.565, -0.1, -13.614], [-3.776, 1.376, -13.618], [-3.949, -1.278, -13.612], [-0.34, 3.744, -11.195], [-3.077, 3.156, -11.203], [-1.196, 1.078, -11.199], [-1.859, -0.729, -9.727], [-3.058, 1.418, -9.729], [-4.314, -0.698, -9.727], [-1.555, -0.882, -7.869], [-4.603, -0.877, -7.87], [-3.074, 1.76, -7.871], [-4.616, 2.664, -7.266], [-1.539, 2.664, -7.257], [-3.078, 0.0, -7.186], [-3.078, -0.0, -5.32], [-0.002, -0.0, -5.365], [-1.54, 2.664, -5.36], [-0.005, 1.774, -4.715], [-1.535, 4.439, -4.715], [-3.079, 1.78, -4.715], [0.0, 1.776, -2.831], [-1.538, 4.441, -2.831], [-3.077, 1.776, -2.831], [-1.538, 0.888, -2.204], [-3.077, -1.776, -2.204], [0.0, 3.553, -2.204], [-1.538, 0.888, -0.317], [-3.077, -1.776, -0.317], [0.0, 3.553, -0.317], [-3.077, 0.0, 0.314], [0.0, 0.0, 0.314], [-1.538, 2.664, 0.314], [-3.077, 0.0, 2.206], [0.0, 0.0, 2.206], [-1.538, 2.664, 2.206], [-1.538, 0.888, 2.831], [-3.077, -1.776, 2.831], [0.0, 3.553, 2.831], [-1.539, 0.891, 4.719], [-3.075, -1.774, 4.719], [-0.001, 3.552, 4.719], [0.001, 1.773, 5.35], [-1.535, 4.445, 5.349], [-3.081, 1.779, 5.349], [-3.085, 1.78, 7.235], [-1.532, 4.446, 7.235], [-4.614, -0.895, 7.236], [-1.539, 2.665, 7.846], [-3.077, 0.001, 7.856], [-4.616, 2.666, 7.901], [-1.539, 2.667, 9.713], [-3.077, 0.002, 9.736], [-4.616, 2.666, 9.843], [-3.033, 1.767, 10.41], [-0.012, 1.823, 10.41], [-1.57, 4.411, 10.412], [-2.646, 1.516, 12.726], [-4.594, -0.378, 12.726], [-1.983, -1.12, 12.731], [-4.611, 2.67, 13.218], [-3.797, -1.337, 15.272], [-1.536, 0.042, 15.277], [-3.861, 1.31, 15.276], [-1.527, 2.667, 15.269], [-0.757, 3.999, 17.599], [-3.065, 2.674, 17.6], [-0.763, 1.337, 17.599], [-3.069, 0.003, 17.585], [-2.296, 1.336, 19.915], [-4.604, 0.007, 19.917], [-2.299, 4.001, 19.917], [-4.606, 2.668, 20.103]]}, "structure_relaxed_in_r2scan": {"lattice_angstrom": [[0.0, 5.329, 0.0], [-4.615, -2.664, 0.0], [0.026, -0.011, 35.875]], "species": ["Ti", "Pt", "Pt", "Pt", "Pt", "Pt", "Pt", "Si", "Si", "Si", "C", "C", "C", "Si", "Si", "Si", "C", "C", "C", "Si", "Si", "Si", "C", "C", "C", "Si", "Si", "Si", "C", "C", "C", "Si", "Si", "Si", "C", "C", "C", "Si", "Si", "Si", "C", "C", "C", "Si", "Si", "Si", "C", "C", "C", "Si", "Si", "Si", "C", "C", "C", "Si", "Si", "Si", "Pt", "Pt", "Pt", "Si", "Pt", "Pt", "Pt", "Ti", "Pt", "Pt", "Pt", "Ti", "Pt", "Pt", "Pt", "Ti"], "cartesian_positions_angstrom": [[-1.56, 2.671, -13.648], [-1.564, -0.101, -13.609], [-3.769, 1.382, -13.603], [-3.956, -1.266, -13.598], [-0.373, 3.758, -11.203], [-3.088, 3.125, -11.217], [-1.17, 1.091, -11.214], [-1.879, -0.724, -9.72], [-3.051, 1.397, -9.726], [-4.302, -0.682, -9.721], [-1.555, -0.884, -7.867], [-4.602, -0.879, -7.868], [-3.072, 1.758, -7.87], [-4.614, 2.663, -7.27], [-1.538, 2.662, -7.26], [-3.076, -0.001, -7.182], [-3.076, -0.001, -5.315], [0.001, -0.002, -5.364], [-1.537, 2.663, -5.358], [-0.004, 1.772, -4.716], [-1.532, 4.437, -4.716], [-3.076, 1.781, -4.716], [0.0, 1.776, -2.831], [-1.538, 4.441, -2.831], [-3.077, 1.776, -2.831], [-1.538, 0.888, -2.204], [-3.077, -1.776, -2.204], [0.0, 3.553, -2.204], [-1.538, 0.888, -0.317], [-3.077, -1.776, -0.317], [0.0, 3.553, -0.317], [-3.077, 0.0, 0.314], [0.0, 0.0, 0.314], [-1.538, 2.664, 0.314], [-3.077, 0.0, 2.206], [0.0, 0.0, 2.206], [-1.538, 2.664, 2.206], [-1.538, 0.888, 2.831], [-3.077, -1.776, 2.831], [0.0, 3.553, 2.831], [-1.54, 0.89, 4.715], [-3.074, -1.774, 4.715], [0.001, 3.551, 4.715], [0.0, 1.772, 5.348], [-1.533, 4.444, 5.348], [-3.081, 1.78, 5.348], [-3.083, 1.782, 7.232], [-1.53, 4.446, 7.232], [-4.615, -0.895, 7.232], [-1.538, 2.666, 7.851], [-3.076, 0.001, 7.85], [-4.614, 2.666, 7.906], [-1.537, 2.667, 9.721], [-3.075, 0.002, 9.72], [-4.614, 2.666, 9.854], [-3.031, 1.758, 10.412], [-0.003, 1.827, 10.413], [-1.577, 4.414, 10.414], [-2.634, 1.511, 12.737], [-4.599, -0.367, 12.738], [-1.99, -1.126, 12.743], [-4.61, 2.67, 13.168], [-3.791, -1.338, 15.257], [-1.539, 0.051, 15.265], [-3.865, 1.306, 15.265], [-1.527, 2.674, 15.289], [-0.757, 4.001, 17.603], [-3.067, 2.67, 17.593], [-0.759, 1.337, 17.601], [-3.066, 0.003, 17.54], [-2.298, 1.326, 19.903], [-4.607, 0.005, 19.908], [-2.312, 3.993, 19.902], [-4.611, 2.66, 20.11]]}}, {"contact_face": "(100)", "contact_strains_percent": [-0.1, -3.9], "area_angstrom2": 73.8, "formula": "C81Pt53Si90Ti15", "electron_barrier_eV": 1.85, "hole_barrier_eV": 1.06, "interface_energy_J_per_m2": 1.09, "rough_electron_barrier_at_the_opposite_face_eV": 0.71, "k_mesh": [6, 2, 1], "largest_force_eV_per_angstrom": 0.135, "relaxation_settled": true, "thickest_mixed_layer_angstrom": 0.0, "contact_atoms": 68, "contact_atoms_over_3.6_angstrom_from_the_semiconductors": 48, "structure_from_the_learned_potential": {"lattice_angstrom": [[0.0, 5.329, 0.0], [-13.845, -2.664, 0.0], [-5.959, -3.516, 38.569]], "species": ["Ti", "Ti", "Pt", "Ti", "Ti", "Pt", "Pt", "Pt", "Pt", "Ti", "Pt", "Pt", "Pt", "Pt", "Pt", "Pt", "Pt", "Pt", "Si", "Si", "Si", "Si", "Si", "Si", "Si", "Si", "Si", "C", "C", "C", "C", "C", "C", "C", "C", "C", "Si", "Si", "Si", "Si", "Si", "Si", "Si", "Si", "Si", "C", "C", "C", "C", "C", "C", "C", "C", "C", "Si", "Si", "Si", "Si", "Si", "Si", "Si", "Si", "Si", "C", "C", "C", "C", "C", "C", "C", "C", "C", "Si", "Si", "Si", "Si", "Si", "Si", "Si", "Si", "Si", "C", "C", "C", "C", "C", "C", "C", "C", "C", "Si", "Si", "Si", "Si", "Si", "Si", "Si", "Si", "Si", "C", "C", "C", "C", "C", "C", "C", "C", "C", "Si", "Si", "Si", "Si", "Si", "Si", "Si", "Si", "Si", "C", "C", "C", "C", "C", "C", "C", "C", "C", "Si", "Si", "Si", "Si", "Si", "Si", "Si", "Si", "Si", "C", "C", "C", "C", "C", "C", "C", "C", "C", "Si", "Si", "Si", "Si", "Si", "Si", "Si", "Si", "Si", "C", "C", "C", "C", "C", "C", "C", "C", "C", "Si", "Si", "Si", "Si", "Si", "Si", "Si", "Si", "Si", "C", "C", "C", "C", "C", "C", "C", "C", "C", "Si", "Si", "Si", "Si", "Si", "Si", "Si", "Si", "Si", "Pt", "Pt", "Pt", "Pt", "Pt", "Pt", "Pt", "Pt", "Pt", "Pt", "Ti", "Ti", "Ti", "Ti", "Ti", "Pt", "Pt", "Pt", "Pt", "Pt", "Pt", "Pt", "Pt", "Pt", "Pt", "Pt", "Pt", "Pt", "Pt", "Pt", "Ti", "Ti", "Ti", "Ti", "Ti", "Pt", "Pt", "Pt", "Pt", "Pt", "Pt", "Pt", "Pt", "Pt", "Pt", "Pt", "Pt", "Pt", "Pt", "Pt"], "cartesian_positions_angstrom": [[-11.527, 1.231, -16.0], [-6.001, 1.21, -16.019], [-3.252, 1.31, -15.97], [-0.553, 1.278, -15.905], [-3.32, 3.902, -15.901], [-11.58, -1.453, -15.842], [-5.976, 3.828, -15.871], [-0.452, 3.898, -15.842], [-8.752, 1.209, -15.769], [-8.877, -1.351, -15.742], [-4.795, 2.243, -13.801], [-10.474, 2.348, -13.76], [-6.796, 0.028, -13.784], [-12.378, 0.116, -13.728], [-13.383, -2.54, -13.678], [-1.769, 2.758, -13.663], [-2.897, 0.076, -13.666], [-7.685, 2.725, -13.598], [-0.118, 3.642, -12.291], [-4.779, 0.486, -12.288], [-1.284, 0.919, -12.294], [-3.436, 3.61, -12.27], [-5.961, 3.646, -12.259], [-11.816, -1.648, -12.241], [-9.253, -1.526, -12.209], [-10.575, 0.6, -12.2], [-8.155, 0.862, -12.172], [-0.008, 3.57, -10.426], [-1.499, 0.893, -10.435], [-4.646, 0.856, -10.424], [-3.112, 3.547, -10.41], [-12.239, -1.761, -10.395], [-6.166, 3.544, -10.377], [-10.771, 0.878, -10.345], [-7.732, 0.89, -10.35], [-9.216, -1.772, -10.339], [-3.087, 1.76, -9.824], [-1.557, 4.44, -9.796], [-13.808, -0.88, -9.793], [-12.301, 1.786, -9.779], [-6.17, 1.766, -9.778], [-7.687, -0.89, -9.727], [-4.635, 4.428, -9.726], [-9.248, 1.786, -9.707], [-10.742, -0.882, -9.683], [-3.078, 1.764, -7.922], [-1.545, 4.44, -7.908], [-13.836, -0.885, -7.904], [-12.313, 1.78, -7.889], [-6.157, 1.77, -7.886], [-7.688, -0.888, -7.851], [-4.619, 4.436, -7.859], [-9.237, 1.781, -7.838], [-10.764, -0.886, -7.826], [-1.542, 2.66, -7.267], [-0.006, 0.001, -7.254], [-4.614, 2.654, -7.246], [-3.078, -0.002, -7.247], [-12.31, 0.006, -7.23], [-7.688, 2.663, -7.222], [-6.152, 0.0, -7.223], [-10.777, 2.663, -7.212], [-9.225, 0.002, -7.205], [-12.314, 0.003, -5.345], [-9.229, -0.0, -5.328], [-10.774, 2.662, -5.333], [-6.153, 0.0, -5.34], [-7.689, 2.663, -5.337], [-3.075, 0.001, -5.356], [-4.613, 2.66, -5.354], [-0.004, 0.001, -5.36], [-1.542, 2.664, -5.368], [-0.006, 1.776, -4.722], [-10.773, -0.887, -4.712], [-12.313, 1.778, -4.714], [-7.689, -0.889, -4.71], [-9.23, 1.777, -4.71], [-4.612, 4.439, -4.72], [-6.15, 1.775, -4.714], [-1.539, 4.439, -4.724], [-3.076, 1.775, -4.721], [0.0, 1.776, -2.831], [-10.768, -0.888, -2.831], [-12.307, 1.776, -2.831], [-7.692, -0.888, -2.831], [-9.23, 1.776, -2.831], [-4.615, 4.441, -2.831], [-6.153, 1.776, -2.831], [-1.538, 4.441, -2.831], [-3.077, 1.776, -2.831], [-1.538, 0.888, -2.204], [-12.307, -1.776, -2.204], [0.0, 3.553, -2.204], [-9.23, -1.776, -2.204], [-10.768, 0.888, -2.204], [-6.153, 3.553, -2.204], [-7.692, 0.888, -2.204], [-3.077, 3.553, -2.204], [-4.615, 0.888, -2.204], [-1.538, 0.888, -0.317], [-12.307, -1.776, -0.317], [0.0, 3.553, -0.317], [-9.23, -1.776, -0.317], [-10.768, 0.888, -0.317], [-6.153, 3.553, -0.317], [-7.692, 0.888, -0.317], [-3.077, 3.553, -0.317], [-4.615, 0.888, -0.317], [-12.307, 0.0, 0.314], [-9.23, 0.0, 0.314], [-10.768, 2.664, 0.314], [-6.153, 0.0, 0.314], [-7.692, 2.664, 0.314], [-3.077, 0.0, 0.314], [-4.615, 2.664, 0.314], [0.0, 0.0, 0.314], [-1.538, 2.664, 0.314], [-12.307, 0.0, 2.206], [-9.23, 0.0, 2.206], [-10.768, 2.664, 2.206], [-6.153, 0.0, 2.206], [-7.692, 2.664, 2.206], [-3.077, 0.0, 2.206], [-4.615, 2.664, 2.206], [0.0, 0.0, 2.206], [-1.538, 2.664, 2.206], [-1.538, 0.888, 2.831], [-12.307, -1.776, 2.831], [0.0, 3.553, 2.831], [-9.23, -1.776, 2.831], [-10.768, 0.888, 2.831], [-6.153, 3.553, 2.831], [-7.692, 0.888, 2.831], [-3.077, 3.553, 2.831], [-4.615, 0.888, 2.831], [-1.538, 0.889, 4.717], [-12.306, -1.775, 4.718], [0.001, 3.554, 4.719], [-9.23, -1.777, 4.719], [-10.768, 0.888, 4.721], [-6.154, 3.554, 4.718], [-7.692, 0.888, 4.721], [-3.077, 3.553, 4.717], [-4.615, 0.89, 4.719], [0.001, 1.777, 5.348], [-10.767, -0.889, 5.351], [-12.306, 1.778, 5.35], [-7.693, -0.889, 5.351], [-9.23, 1.777, 5.353], [-4.616, 4.441, 5.347], [-6.154, 1.779, 5.349], [-1.539, 4.442, 5.347], [-3.076, 1.777, 5.347], [-4.618, 4.44, 7.232], [-13.843, -0.889, 7.233], [-3.075, 1.777, 7.233], [-12.308, 1.779, 7.237], [-1.542, 4.442, 7.233], [-6.154, 1.779, 7.236], [-7.694, -0.89, 7.238], [-10.766, -0.89, 7.239], [-9.23, 1.779, 7.243], [-3.082, 0.001, 7.863], [-1.535, 2.665, 7.863], [-12.305, 0.002, 7.863], [-6.157, 0.003, 7.863], [-13.849, 2.663, 7.867], [-4.612, 2.663, 7.867], [-9.23, 0.004, 7.872], [-10.771, 2.662, 7.879], [-7.69, 2.663, 7.879], [-12.298, -0.0, 9.751], [-6.164, -0.0, 9.75], [-3.097, -0.002, 9.758], [-1.521, 2.662, 9.757], [-9.23, 0.003, 9.766], [-0.021, 5.322, 9.765], [-4.598, 2.657, 9.765], [-10.78, 2.656, 9.786], [-7.684, 2.657, 9.786], [-4.635, 4.432, 10.403], [-7.691, -0.884, 10.405], [-10.768, -0.885, 10.404], [-13.826, -0.896, 10.404], [-1.562, 4.436, 10.418], [-3.055, 1.77, 10.418], [-12.328, 1.75, 10.45], [-6.134, 1.749, 10.452], [-9.23, 1.763, 10.47], [-7.864, 1.688, 12.662], [-10.561, 1.685, 12.664], [-5.132, 1.786, 12.697], [-13.294, 1.79, 12.699], [-2.368, 1.654, 12.705], [-2.217, 4.318, 12.71], [-13.424, -0.88, 12.736], [-5.01, -0.884, 12.737], [-10.617, -0.97, 12.752], [-7.816, -0.969, 12.754], [-9.216, 0.436, 14.574], [-6.439, 3.018, 14.609], [-3.674, 0.402, 14.609], [-11.985, -2.31, 14.604], [-0.911, 3.066, 14.621], [-0.914, 0.397, 14.738], [-3.671, 3.062, 14.742], [-6.435, 0.353, 14.744], [-11.988, 0.353, 14.745], [-9.216, 3.085, 14.743], [-10.603, 1.719, 16.702], [-7.824, -0.945, 16.723], [-2.294, 4.389, 16.727], [-13.371, -0.954, 16.726], [-5.048, 1.714, 16.715], [-7.821, 1.718, 16.697], [-5.054, -0.952, 16.732], [-13.378, 1.713, 16.707], [-10.603, -0.946, 16.73], [-2.29, 1.722, 16.728], [-9.205, 0.374, 18.627], [-6.449, 3.055, 18.651], [-0.901, 3.039, 18.638], [-12.001, -2.27, 18.677], [-3.674, 0.39, 18.687], [-9.202, 3.03, 18.691], [-6.436, 0.401, 18.705], [-0.914, 0.374, 18.729], [-12.006, 0.406, 18.698], [-3.66, 3.05, 18.728], [-10.599, 1.712, 20.688], [-7.814, -0.925, 20.663], [-2.28, 4.38, 20.754], [-13.374, -0.957, 20.717], [-5.056, 1.71, 20.718], [-7.816, 1.726, 20.727], [-5.065, -0.96, 20.71], [-13.386, 1.694, 20.747], [-10.598, -0.941, 20.62], [-2.26, 1.724, 20.745]]}, "structure_relaxed_in_r2scan": {"lattice_angstrom": [[0.0, 5.329, 0.0], [-13.845, -2.664, 0.0], [-5.956, -3.499, 38.56]], "species": ["Ti", "Ti", "Pt", "Ti", "Ti", "Pt", "Pt", "Pt", "Pt", "Ti", "Pt", "Pt", "Pt", "Pt", "Pt", "Pt", "Pt", "Pt", "Si", "Si", "Si", "Si", "Si", "Si", "Si", "Si", "Si", "C", "C", "C", "C", "C", "C", "C", "C", "C", "Si", "Si", "Si", "Si", "Si", "Si", "Si", "Si", "Si", "C", "C", "C", "C", "C", "C", "C", "C", "C", "Si", "Si", "Si", "Si", "Si", "Si", "Si", "Si", "Si", "C", "C", "C", "C", "C", "C", "C", "C", "C", "Si", "Si", "Si", "Si", "Si", "Si", "Si", "Si", "Si", "C", "C", "C", "C", "C", "C", "C", "C", "C", "Si", "Si", "Si", "Si", "Si", "Si", "Si", "Si", "Si", "C", "C", "C", "C", "C", "C", "C", "C", "C", "Si", "Si", "Si", "Si", "Si", "Si", "Si", "Si", "Si", "C", "C", "C", "C", "C", "C", "C", "C", "C", "Si", "Si", "Si", "Si", "Si", "Si", "Si", "Si", "Si", "C", "C", "C", "C", "C", "C", "C", "C", "C", "Si", "Si", "Si", "Si", "Si", "Si", "Si", "Si", "Si", "C", "C", "C", "C", "C", "C", "C", "C", "C", "Si", "Si", "Si", "Si", "Si", "Si", "Si", "Si", "Si", "C", "C", "C", "C", "C", "C", "C", "C", "C", "Si", "Si", "Si", "Si", "Si", "Si", "Si", "Si", "Si", "Pt", "Pt", "Pt", "Pt", "Pt", "Pt", "Pt", "Pt", "Pt", "Pt", "Ti", "Ti", "Ti", "Ti", "Ti", "Pt", "Pt", "Pt", "Pt", "Pt", "Pt", "Pt", "Pt", "Pt", "Pt", "Pt", "Pt", "Pt", "Pt", "Pt", "Ti", "Ti", "Ti", "Ti", "Ti", "Pt", "Pt", "Pt", "Pt", "Pt", "Pt", "Pt", "Pt", "Pt", "Pt", "Pt", "Pt", "Pt", "Pt", "Pt"], "cartesian_positions_angstrom": [[-11.536, 1.2, -15.931], [-6.002, 1.178, -15.966], [-3.264, 1.275, -15.94], [-0.544, 1.234, -15.862], [-3.308, 3.886, -15.91], [-11.558, -1.486, -15.784], [-5.997, 3.826, -15.852], [-0.477, 3.899, -15.812], [-8.767, 1.167, -15.767], [-8.828, -1.445, -15.828], [-4.83, 2.287, -13.755], [-10.352, 2.31, -13.704], [-6.864, 0.007, -13.788], [-12.449, 0.05, -13.722], [-13.255, -2.6, -13.709], [-1.783, 2.706, -13.662], [-2.931, 0.069, -13.678], [-7.591, 2.721, -13.62], [-0.166, 3.649, -12.299], [-4.77, 0.498, -12.278], [-1.247, 0.833, -12.338], [-3.42, 3.621, -12.265], [-5.922, 3.706, -12.223], [-11.748, -1.667, -12.226], [-9.239, -1.485, -12.197], [-10.65, 0.55, -12.178], [-8.217, 0.904, -12.2], [-0.012, 3.565, -10.428], [-1.489, 0.885, -10.452], [-4.65, 0.867, -10.415], [-3.116, 3.555, -10.401], [-12.227, -1.768, -10.389], [-6.17, 3.564, -10.362], [-10.778, 0.874, -10.326], [-7.755, 0.91, -10.368], [-9.213, -1.761, -10.324], [-3.08, 1.766, -9.832], [-1.555, 4.441, -9.792], [-13.806, -0.886, -9.802], [-12.307, 1.783, -9.777], [-6.182, 1.78, -9.787], [-7.693, -0.874, -9.726], [-4.634, 4.438, -9.719], [-9.256, 1.798, -9.701], [-10.744, -0.882, -9.669], [-3.074, 1.767, -7.921], [-1.545, 4.443, -7.902], [-13.834, -0.885, -7.906], [-12.313, 1.781, -7.883], [-6.161, 1.776, -7.888], [-7.688, -0.875, -7.849], [-4.618, 4.442, -7.852], [-9.239, 1.786, -7.833], [-10.763, -0.885, -7.814], [-1.54, 2.662, -7.27], [-0.005, 0.003, -7.254], [-4.614, 2.657, -7.253], [-3.076, 0.002, -7.247], [-12.312, 0.008, -7.23], [-7.689, 2.672, -7.224], [-6.152, 0.008, -7.223], [-10.778, 2.665, -7.209], [-9.225, 0.008, -7.203], [-12.312, 0.004, -5.344], [-9.227, 0.002, -5.326], [-10.775, 2.662, -5.33], [-6.151, 0.004, -5.339], [-7.689, 2.667, -5.338], [-3.074, 0.003, -5.354], [-4.612, 2.662, -5.356], [-0.003, 0.003, -5.358], [-1.54, 2.665, -5.368], [-0.005, 1.778, -4.72], [-10.772, -0.886, -4.71], [-12.314, 1.778, -4.712], [-7.688, -0.886, -4.708], [-9.23, 1.779, -4.707], [-4.611, 4.441, -4.719], [-6.15, 1.778, -4.712], [-1.539, 4.441, -4.723], [-3.075, 1.777, -4.721], [0.0, 1.776, -2.831], [-10.768, -0.888, -2.831], [-12.307, 1.776, -2.831], [-7.692, -0.888, -2.831], [-9.23, 1.776, -2.831], [-4.615, 4.441, -2.831], [-6.153, 1.776, -2.831], [-1.538, 4.441, -2.831], [-3.077, 1.776, -2.831], [-1.538, 0.888, -2.204], [-12.307, -1.776, -2.204], [0.0, 3.553, -2.204], [-9.23, -1.776, -2.204], [-10.768, 0.888, -2.204], [-6.153, 3.553, -2.204], [-7.692, 0.888, -2.204], [-3.077, 3.553, -2.204], [-4.615, 0.888, -2.204], [-1.538, 0.888, -0.317], [-12.307, -1.776, -0.317], [0.0, 3.553, -0.317], [-9.23, -1.776, -0.317], [-10.768, 0.888, -0.317], [-6.153, 3.553, -0.317], [-7.692, 0.888, -0.317], [-3.077, 3.553, -0.317], [-4.615, 0.888, -0.317], [-12.307, 0.0, 0.314], [-9.23, 0.0, 0.314], [-10.768, 2.664, 0.314], [-6.153, 0.0, 0.314], [-7.692, 2.664, 0.314], [-3.077, 0.0, 0.314], [-4.615, 2.664, 0.314], [0.0, 0.0, 0.314], [-1.538, 2.664, 0.314], [-12.307, 0.0, 2.206], [-9.23, 0.0, 2.206], [-10.768, 2.664, 2.206], [-6.153, 0.0, 2.206], [-7.692, 2.664, 2.206], [-3.077, 0.0, 2.206], [-4.615, 2.664, 2.206], [0.0, 0.0, 2.206], [-1.538, 2.664, 2.206], [-1.538, 0.888, 2.831], [-12.307, -1.776, 2.831], [0.0, 3.553, 2.831], [-9.23, -1.776, 2.831], [-10.768, 0.888, 2.831], [-6.153, 3.553, 2.831], [-7.692, 0.888, 2.831], [-3.077, 3.553, 2.831], [-4.615, 0.888, 2.831], [-1.537, 0.89, 4.712], [-12.306, -1.775, 4.712], [0.0, 3.555, 4.713], [-9.23, -1.775, 4.713], [-10.768, 0.89, 4.716], [-6.154, 3.554, 4.713], [-7.692, 0.89, 4.716], [-3.077, 3.555, 4.712], [-4.615, 0.89, 4.713], [0.001, 1.778, 5.345], [-10.768, -0.888, 5.348], [-12.307, 1.779, 5.348], [-7.692, -0.888, 5.348], [-9.23, 1.779, 5.35], [-4.616, 4.442, 5.345], [-6.153, 1.779, 5.348], [-1.539, 4.443, 5.344], [-3.076, 1.779, 5.344], [-4.618, 4.443, 7.226], [-13.841, -0.886, 7.226], [-3.074, 1.78, 7.224], [-12.308, 1.782, 7.233], [-1.54, 4.445, 7.224], [-6.151, 1.782, 7.233], [-7.692, -0.888, 7.23], [-10.767, -0.887, 7.23], [-9.23, 1.782, 7.234], [-3.081, 0.004, 7.857], [-1.533, 2.669, 7.857], [-12.304, 0.006, 7.865], [-6.155, 0.006, 7.865], [-13.85, 2.668, 7.868], [-4.609, 2.667, 7.868], [-9.229, 0.005, 7.862], [-10.77, 2.665, 7.875], [-7.69, 2.665, 7.875], [-12.298, 0.007, 9.749], [-6.16, 0.006, 9.748], [-3.092, 0.007, 9.743], [-1.521, 2.672, 9.744], [-9.229, 0.008, 9.746], [-0.018, 5.335, 9.763], [-4.596, 2.669, 9.765], [-10.777, 2.667, 9.78], [-7.683, 2.668, 9.779], [-4.627, 4.445, 10.402], [-7.692, -0.874, 10.396], [-10.765, -0.874, 10.396], [-13.831, -0.884, 10.404], [-1.562, 4.442, 10.41], [-3.051, 1.776, 10.41], [-12.328, 1.759, 10.444], [-6.133, 1.758, 10.447], [-9.23, 1.764, 10.453], [-7.868, 1.665, 12.652], [-10.559, 1.662, 12.658], [-5.127, 1.757, 12.7], [-13.305, 1.759, 12.698], [-2.361, 1.636, 12.705], [-2.23, 4.3, 12.71], [-13.415, -0.908, 12.743], [-5.019, -0.91, 12.742], [-10.605, -0.994, 12.747], [-7.826, -0.991, 12.748], [-9.212, 0.407, 14.538], [-6.447, 3.008, 14.577], [-3.679, 0.375, 14.572], [-11.986, -2.321, 14.577], [-0.91, 3.038, 14.574], [-0.916, 0.376, 14.754], [-3.675, 3.039, 14.757], [-6.442, 0.339, 14.771], [-11.984, 0.34, 14.767], [-9.214, 3.076, 14.772], [-10.601, 1.706, 16.713], [-7.826, -0.956, 16.76], [-2.298, 4.367, 16.741], [-13.376, -0.969, 16.749], [-5.052, 1.697, 16.738], [-7.821, 1.708, 16.719], [-5.056, -0.969, 16.757], [-13.38, 1.699, 16.727], [-10.603, -0.958, 16.76], [-2.294, 1.702, 16.747], [-9.209, 0.368, 18.636], [-6.443, 3.042, 18.652], [-0.908, 3.026, 18.653], [-11.994, -2.286, 18.648], [-3.676, 0.364, 18.669], [-9.208, 3.021, 18.716], [-6.433, 0.382, 18.734], [-0.926, 0.355, 18.742], [-12.005, 0.396, 18.718], [-3.668, 3.027, 18.752], [-10.599, 1.708, 20.712], [-7.815, -0.936, 20.711], [-2.286, 4.344, 20.782], [-13.379, -0.97, 20.732], [-5.054, 1.701, 20.75], [-7.812, 1.721, 20.742], [-5.059, -0.97, 20.764], [-13.385, 1.688, 20.763], [-10.608, -0.948, 20.659], [-2.273, 1.687, 20.773]]}}, {"contact_face": "(110)", "contact_strains_percent": [4.6, -3.9], "area_angstrom2": 65.6, "formula": "C72Pt41Si81Ti12", "electron_barrier_eV": 1.74, "hole_barrier_eV": 1.16, "interface_energy_J_per_m2": 1.2, "rough_electron_barrier_at_the_opposite_face_eV": 0.93, "k_mesh": [6, 2, 1], "largest_force_eV_per_angstrom": 0.103, "relaxation_settled": true, "thickest_mixed_layer_angstrom": 0.3, "contact_atoms": 53, "contact_atoms_over_3.6_angstrom_from_the_semiconductors": 30, "structure_from_the_learned_potential": {"lattice_angstrom": [[0.0, 5.329, 0.0], [-12.307, 0.0, 0.0], [-0.003, 1.965, 37.453]], "species": ["Pt", "Pt", "Pt", "Pt", "Pt", "Pt", "Pt", "Ti", "Ti", "Pt", "Ti", "Pt", "Pt", "Pt", "Pt", "Pt", "Pt", "Pt", "Si", "Si", "Si", "Si", "Si", "Si", "Si", "Si", "C", "C", "C", "C", "C", "C", "C", "C", "Si", "Si", "Si", "Si", "Si", "Si", "Si", "Si", "C", "C", "C", "C", "C", "C", "C", "C", "Si", "Si", "Si", "Si", "Si", "Si", "Si", "Si", "C", "C", "C", "C", "C", "C", "C", "C", "Si", "Si", "Si", "Si", "Si", "Si", "Si", "Si", "C", "C", "C", "C", "C", "C", "C", "C", "Si", "Si", "Si", "Si", "Si", "Si", "Si", "Si", "C", "C", "C", "C", "C", "C", "C", "C", "Si", "Si", "Si", "Si", "Si", "Si", "Si", "Si", "C", "C", "C", "C", "C", "C", "C", "C", "Si", "Si", "Si", "Si", "Si", "Si", "Si", "Si", "C", "C", "C", "C", "C", "C", "C", "C", "Si", "Si", "Si", "Si", "Si", "Si", "Si", "Si", "C", "C", "C", "C", "C", "C", "C", "C", "Si", "Si", "Si", "Si", "Si", "Si", "Si", "Si", "C", "C", "C", "C", "C", "C", "C", "C", "Si", "Si", "Si", "Si", "Si", "Si", "Si", "Si", "Pt", "Pt", "Pt", "Pt", "Pt", "Si", "Ti", "Pt", "Ti", "Ti", "Pt", "Pt", "Pt", "Pt", "Pt", "Pt", "Pt", "Pt", "Ti", "Ti", "Ti", "Pt", "Pt", "Pt", "Pt", "Pt", "Pt", "Pt", "Pt", "Pt", "Ti", "Ti", "Ti", "Pt", "Pt", "Pt"], "cartesian_positions_angstrom": [[-3.387, 2.142, -16.61], [-7.459, 4.813, -16.577], [-7.446, 2.161, -16.568], [-11.519, 4.902, -16.528], [-3.36, 4.77, -16.502], [-11.512, 2.268, -16.455], [-1.318, 0.884, -15.488], [-5.403, 3.425, -15.395], [-9.468, 3.58, -15.377], [-5.404, 0.779, -15.364], [-1.322, 3.527, -15.202], [-9.467, 0.883, -15.224], [-7.651, 4.668, -13.745], [-3.108, 1.908, -13.738], [-11.952, 5.244, -13.662], [-11.087, 2.549, -13.628], [-3.972, 4.612, -13.585], [-6.933, 2.029, -13.567], [-1.614, 0.583, -12.419], [-9.096, 3.224, -12.414], [-4.92, 1.102, -12.386], [-5.9, 3.757, -12.364], [-0.237, 3.566, -12.147], [-2.558, 3.496, -12.136], [-10.506, 0.851, -12.116], [-8.226, 0.829, -12.068], [-4.666, 0.924, -10.479], [-1.552, 0.869, -10.47], [-6.117, 3.586, -10.466], [-9.207, 3.527, -10.459], [-3.04, 3.541, -10.342], [-12.285, 3.565, -10.313], [-7.728, 0.874, -10.297], [-10.792, 0.897, -10.291], [-4.595, 4.466, -9.81], [-3.092, 1.759, -9.804], [-6.174, 1.798, -9.791], [-7.68, 4.42, -9.776], [-0.031, 1.766, -9.752], [-10.739, 4.427, -9.748], [-1.523, 4.455, -9.705], [-9.251, 1.786, -9.683], [-4.611, 4.453, -7.912], [-3.084, 1.764, -7.905], [-6.156, 1.789, -7.9], [-7.686, 4.424, -7.886], [-0.019, 1.77, -7.866], [-10.753, 4.429, -7.864], [-1.535, 4.449, -7.842], [-9.236, 1.784, -7.825], [-4.615, 2.671, -7.262], [-6.15, 0.004, -7.259], [-1.551, 2.659, -7.234], [-3.082, 0.004, -7.235], [-9.222, 5.321, -7.226], [-12.299, 5.326, -7.221], [-7.687, 2.664, -7.221], [-10.781, 2.66, -7.214], [-9.226, -0.004, -5.34], [-10.775, 2.662, -5.333], [-6.153, 5.332, -5.362], [-7.689, 2.665, -5.339], [-3.081, 5.331, -5.348], [-4.616, 2.669, -5.363], [0.003, -0.002, -5.338], [-1.546, 2.662, -5.346], [-10.767, 4.439, -4.712], [-0.006, 1.775, -4.713], [-7.686, 4.442, -4.716], [-9.23, 1.775, -4.715], [-4.617, 4.442, -4.722], [-6.15, 1.777, -4.721], [-1.541, 4.44, -4.718], [-3.082, 1.778, -4.718], [-10.768, 4.441, -2.831], [0.0, 1.776, -2.831], [-7.692, 4.441, -2.831], [-9.23, 1.776, -2.831], [-4.615, 4.441, -2.831], [-6.153, 1.776, -2.831], [-1.538, 4.441, -2.831], [-3.077, 1.776, -2.831], [0.0, 3.553, -2.204], [-1.538, 0.888, -2.204], [-9.23, 3.553, -2.204], [-10.768, 0.888, -2.204], [-6.153, 3.553, -2.204], [-7.692, 0.888, -2.204], [-3.077, 3.553, -2.204], [-4.615, 0.888, -2.204], [0.0, 3.553, -0.317], [-1.538, 0.888, -0.317], [-9.23, 3.553, -0.317], [-10.768, 0.888, -0.317], [-6.153, 3.553, -0.317], [-7.692, 0.888, -0.317], [-3.077, 3.553, -0.317], [-4.615, 0.888, -0.317], [-9.23, 0.0, 0.314], [-10.768, 2.664, 0.314], [-6.153, 5.329, 0.314], [-7.692, 2.664, 0.314], [-3.077, 5.329, 0.314], [-4.615, 2.664, 0.314], [0.0, 0.0, 0.314], [-1.538, 2.664, 0.314], [-9.23, 0.0, 2.206], [-10.768, 2.664, 2.206], [-6.153, 5.329, 2.206], [-7.692, 2.664, 2.206], [-3.077, 5.329, 2.206], [-4.615, 2.664, 2.206], [0.0, 0.0, 2.206], [-1.538, 2.664, 2.206], [0.0, 3.553, 2.831], [-1.538, 0.888, 2.831], [-9.23, 3.553, 2.831], [-10.768, 0.888, 2.831], [-6.153, 3.553, 2.831], [-7.692, 0.888, 2.831], [-3.077, 3.553, 2.831], [-4.615, 0.888, 2.831], [0.005, 3.551, 4.721], [-1.537, 0.891, 4.72], [-9.229, 3.552, 4.726], [-10.769, 0.885, 4.721], [-6.158, 3.552, 4.72], [-7.692, 0.89, 4.716], [-3.079, 3.558, 4.713], [-4.613, 0.889, 4.717], [-10.766, 4.44, 5.361], [0.002, 1.775, 5.356], [-7.693, 4.449, 5.353], [-9.232, 1.771, 5.348], [-4.621, 4.44, 5.343], [-6.151, 1.773, 5.345], [-1.535, 4.439, 5.339], [-3.076, 1.785, 5.343], [-1.536, 4.434, 7.216], [-9.227, 1.768, 7.231], [-3.08, 1.793, 7.227], [-4.623, 4.439, 7.227], [-6.153, 1.772, 7.231], [-12.301, 1.774, 7.25], [-7.691, 4.46, 7.248], [-10.769, 4.442, 7.26], [-3.075, 5.333, 7.81], [-7.692, 2.672, 7.828], [-10.75, 2.656, 7.878], [-4.63, 2.666, 7.873], [-1.534, 2.667, 7.877], [-0.018, 5.322, 7.882], [-6.14, 5.335, 7.894], [-9.236, 5.334, 7.904], [-3.077, 0.01, 9.653], [-7.69, 2.691, 9.679], [-10.721, 2.64, 9.766], [-0.055, 5.304, 9.781], [-1.529, 2.649, 9.784], [-4.652, 2.655, 9.78], [-6.116, 5.333, 9.824], [-9.244, 5.33, 9.841], [-3.093, 1.758, 10.374], [-7.674, 4.435, 10.386], [-4.518, 4.424, 10.412], [-12.269, 1.763, 10.422], [-10.828, 4.403, 10.433], [-1.642, 4.412, 10.441], [-9.138, 1.786, 10.463], [-6.23, 1.794, 10.446], [-3.241, 4.282, 12.49], [-7.476, 1.754, 12.58], [-11.529, 4.222, 12.654], [-11.699, 1.534, 12.668], [-3.246, 1.559, 12.667], [-7.487, 4.429, 12.766], [-1.299, 2.844, 13.742], [-5.457, 0.068, 13.775], [-5.196, 2.786, 13.809], [-9.732, 2.835, 13.85], [-9.457, 0.163, 13.873], [-1.291, 0.129, 14.14], [-7.472, 4.08, 15.234], [-3.402, 4.135, 15.321], [-7.429, 1.439, 15.328], [-3.428, 1.465, 15.382], [-11.485, 1.488, 15.404], [-11.523, 4.158, 15.423], [-5.453, 0.141, 16.568], [-9.457, 0.151, 16.594], [-1.298, 0.136, 16.747], [-5.416, 2.819, 16.689], [-9.493, 2.823, 16.737], [-1.307, 2.804, 16.671], [-3.344, 1.486, 18.133], [-7.455, 1.484, 18.085], [-11.563, 1.474, 18.142], [-3.337, 4.151, 18.084], [-7.452, 4.146, 18.068], [-11.571, 4.133, 18.178], [-5.408, 2.804, 19.443], [-9.51, 2.808, 19.519], [-1.302, 2.813, 19.374], [-5.411, 0.14, 19.425], [-9.495, 0.142, 19.453], [-1.291, 0.156, 19.568]]}, "structure_relaxed_in_r2scan": {"lattice_angstrom": [[0.0, 5.329, 0.0], [-12.307, 0.0, 0.0], [-0.032, 1.943, 37.428]], "species": ["Pt", "Pt", "Pt", "Pt", "Pt", "Pt", "Pt", "Ti", "Ti", "Pt", "Ti", "Pt", "Pt", "Pt", "Pt", "Pt", "Pt", "Pt", "Si", "Si", "Si", "Si", "Si", "Si", "Si", "Si", "C", "C", "C", "C", "C", "C", "C", "C", "Si", "Si", "Si", "Si", "Si", "Si", "Si", "Si", "C", "C", "C", "C", "C", "C", "C", "C", "Si", "Si", "Si", "Si", "Si", "Si", "Si", "Si", "C", "C", "C", "C", "C", "C", "C", "C", "Si", "Si", "Si", "Si", "Si", "Si", "Si", "Si", "C", "C", "C", "C", "C", "C", "C", "C", "Si", "Si", "Si", "Si", "Si", "Si", "Si", "Si", "C", "C", "C", "C", "C", "C", "C", "C", "Si", "Si", "Si", "Si", "Si", "Si", "Si", "Si", "C", "C", "C", "C", "C", "C", "C", "C", "Si", "Si", "Si", "Si", "Si", "Si", "Si", "Si", "C", "C", "C", "C", "C", "C", "C", "C", "Si", "Si", "Si", "Si", "Si", "Si", "Si", "Si", "C", "C", "C", "C", "C", "C", "C", "C", "Si", "Si", "Si", "Si", "Si", "Si", "Si", "Si", "C", "C", "C", "C", "C", "C", "C", "C", "Si", "Si", "Si", "Si", "Si", "Si", "Si", "Si", "Pt", "Pt", "Pt", "Pt", "Pt", "Si", "Ti", "Pt", "Ti", "Ti", "Pt", "Pt", "Pt", "Pt", "Pt", "Pt", "Pt", "Pt", "Ti", "Ti", "Ti", "Pt", "Pt", "Pt", "Pt", "Pt", "Pt", "Pt", "Pt", "Pt", "Ti", "Ti", "Ti", "Pt", "Pt", "Pt"], "cartesian_positions_angstrom": [[-3.352, 2.183, -16.61], [-7.448, 4.823, -16.557], [-7.426, 2.17, -16.579], [-11.515, 4.906, -16.537], [-3.321, 4.823, -16.53], [-11.469, 2.263, -16.488], [-1.275, 0.934, -15.434], [-5.385, 3.428, -15.36], [-9.442, 3.578, -15.344], [-5.379, 0.799, -15.396], [-1.319, 3.561, -15.279], [-9.447, 0.871, -15.223], [-7.637, 4.662, -13.723], [-3.094, 1.944, -13.732], [-11.914, 5.217, -13.657], [-11.134, 2.522, -13.663], [-3.984, 4.656, -13.558], [-6.959, 2.012, -13.591], [-1.614, 0.56, -12.435], [-9.099, 3.188, -12.414], [-4.914, 1.163, -12.391], [-5.899, 3.714, -12.36], [-0.239, 3.564, -12.151], [-2.582, 3.525, -12.128], [-10.497, 0.87, -12.108], [-8.228, 0.83, -12.059], [-4.676, 0.921, -10.476], [-1.554, 0.858, -10.473], [-6.124, 3.579, -10.456], [-9.212, 3.521, -10.454], [-3.042, 3.54, -10.333], [-12.29, 3.557, -10.314], [-7.734, 0.875, -10.287], [-10.794, 0.895, -10.283], [-4.603, 4.461, -9.808], [-3.095, 1.758, -9.808], [-6.179, 1.793, -9.784], [-7.686, 4.422, -9.776], [-0.033, 1.761, -9.755], [-10.743, 4.425, -9.753], [-1.524, 4.444, -9.702], [-9.254, 1.781, -9.676], [-4.612, 4.451, -7.907], [-3.086, 1.76, -7.904], [-6.162, 1.786, -7.891], [-7.689, 4.422, -7.881], [-0.021, 1.769, -7.865], [-10.755, 4.429, -7.863], [-1.537, 4.447, -7.839], [-9.24, 1.784, -7.818], [-4.619, 2.667, -7.265], [-6.152, 0.001, -7.259], [-1.553, 2.656, -7.237], [-3.084, 0.002, -7.236], [-9.224, 5.319, -7.227], [-12.301, 5.326, -7.224], [-7.69, 2.665, -7.22], [-10.784, 2.662, -7.216], [-9.226, -0.006, -5.34], [-10.776, 2.662, -5.332], [-6.154, 5.331, -5.36], [-7.689, 2.663, -5.336], [-3.082, 5.328, -5.347], [-4.615, 2.667, -5.363], [0.003, -0.003, -5.338], [-1.547, 2.66, -5.346], [-10.768, 4.439, -4.71], [-0.005, 1.774, -4.711], [-7.687, 4.44, -4.714], [-9.23, 1.773, -4.714], [-4.618, 4.44, -4.72], [-6.15, 1.776, -4.719], [-1.541, 4.438, -4.717], [-3.083, 1.775, -4.717], [-10.768, 4.441, -2.831], [0.0, 1.776, -2.831], [-7.692, 4.441, -2.831], [-9.23, 1.776, -2.831], [-4.615, 4.441, -2.831], [-6.153, 1.776, -2.831], [-1.538, 4.441, -2.831], [-3.077, 1.776, -2.831], [0.0, 3.553, -2.204], [-1.538, 0.888, -2.204], [-9.23, 3.553, -2.204], [-10.768, 0.888, -2.204], [-6.153, 3.553, -2.204], [-7.692, 0.888, -2.204], [-3.077, 3.553, -2.204], [-4.615, 0.888, -2.204], [0.0, 3.553, -0.317], [-1.538, 0.888, -0.317], [-9.23, 3.553, -0.317], [-10.768, 0.888, -0.317], [-6.153, 3.553, -0.317], [-7.692, 0.888, -0.317], [-3.077, 3.553, -0.317], [-4.615, 0.888, -0.317], [-9.23, 0.0, 0.314], [-10.768, 2.664, 0.314], [-6.153, 5.329, 0.314], [-7.692, 2.664, 0.314], [-3.077, 5.329, 0.314], [-4.615, 2.664, 0.314], [0.0, 0.0, 0.314], [-1.538, 2.664, 0.314], [-9.23, 0.0, 2.206], [-10.768, 2.664, 2.206], [-6.153, 5.329, 2.206], [-7.692, 2.664, 2.206], [-3.077, 5.329, 2.206], [-4.615, 2.664, 2.206], [0.0, 0.0, 2.206], [-1.538, 2.664, 2.206], [0.0, 3.553, 2.831], [-1.538, 0.888, 2.831], [-9.23, 3.553, 2.831], [-10.768, 0.888, 2.831], [-6.153, 3.553, 2.831], [-7.692, 0.888, 2.831], [-3.077, 3.553, 2.831], [-4.615, 0.888, 2.831], [0.007, 3.553, 4.715], [-1.535, 0.892, 4.717], [-9.228, 3.554, 4.722], [-10.768, 0.889, 4.716], [-6.155, 3.554, 4.716], [-7.689, 0.892, 4.709], [-3.077, 3.557, 4.708], [-4.612, 0.889, 4.715], [-10.765, 4.445, 5.359], [0.005, 1.779, 5.355], [-7.69, 4.453, 5.35], [-9.228, 1.772, 5.345], [-4.618, 4.44, 5.345], [-6.151, 1.775, 5.344], [-1.533, 4.439, 5.338], [-3.075, 1.786, 5.345], [-1.536, 4.435, 7.211], [-9.221, 1.77, 7.225], [-3.078, 1.793, 7.227], [-4.618, 4.438, 7.227], [-6.152, 1.772, 7.228], [-12.295, 1.779, 7.244], [-7.686, 4.462, 7.239], [-10.765, 4.446, 7.253], [-3.071, 5.335, 7.816], [-7.689, 2.679, 7.831], [-10.74, 2.661, 7.874], [-4.63, 2.665, 7.877], [-1.529, 2.668, 7.878], [-0.017, 5.325, 7.872], [-6.135, 5.334, 7.893], [-9.229, 5.335, 7.9], [-3.068, 0.015, 9.662], [-7.683, 2.695, 9.686], [-10.709, 2.645, 9.764], [-0.045, 5.312, 9.766], [-1.524, 2.652, 9.785], [-4.647, 2.653, 9.784], [-6.114, 5.327, 9.829], [-9.233, 5.327, 9.84], [-3.086, 1.76, 10.374], [-7.667, 4.432, 10.38], [-4.514, 4.423, 10.407], [-12.26, 1.764, 10.404], [-10.823, 4.41, 10.416], [-1.621, 4.417, 10.436], [-9.134, 1.787, 10.46], [-6.226, 1.791, 10.45], [-3.267, 4.261, 12.502], [-7.493, 1.716, 12.606], [-11.517, 4.211, 12.639], [-11.714, 1.529, 12.66], [-3.238, 1.544, 12.672], [-7.506, 4.447, 12.784], [-1.306, 2.829, 13.769], [-5.476, 0.118, 13.851], [-5.189, 2.775, 13.728], [-9.748, 2.803, 13.781], [-9.467, 0.177, 13.929], [-1.306, 0.123, 14.107], [-7.474, 4.088, 15.249], [-3.418, 4.114, 15.308], [-7.454, 1.45, 15.37], [-3.437, 1.446, 15.389], [-11.502, 1.472, 15.395], [-11.521, 4.136, 15.404], [-5.453, 0.128, 16.586], [-9.473, 0.143, 16.616], [-1.301, 0.133, 16.662], [-5.432, 2.809, 16.682], [-9.494, 2.806, 16.732], [-1.318, 2.798, 16.669], [-3.351, 1.488, 18.118], [-7.463, 1.486, 18.103], [-11.575, 1.461, 18.115], [-3.341, 4.152, 18.06], [-7.456, 4.147, 18.051], [-11.584, 4.118, 18.147], [-5.398, 2.811, 19.397], [-9.529, 2.799, 19.485], [-1.309, 2.802, 19.392], [-5.417, 0.139, 19.44], [-9.51, 0.131, 19.449], [-1.296, 0.144, 19.542]]}}], "notes_on_the_results": {"notes": ["the search could add or remove atoms at the chemical potentials given, as if from a reservoir, and the interface energy includes what that gained; had the two crystals been their only source, with pure elements left over, the same cells would give 2.04 J/m², or less if those elements reacted in turn"]}, "run_times": ["structure search with the learned potential PET-MAD, 3 runs (74 to 239 atoms): 308 to 1,256 s each on 16 vCPUs (AMD EPYC).", "r²SCAN relaxation in our DFT code, 3 runs (74 to 239 atoms): 109 to 1,355 s each on 16 vCPUs (Intel Xeon).", "r²SCAN single point in our DFT code (74 atoms): 313 s on 16 vCPUs (Intel Xeon).", "r²SCAN single point in our DFT code, 2 runs (206 to 239 atoms): 213 to 631 s each on 16 vCPUs (Intel Xeon)."]}